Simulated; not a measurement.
{"formula": "BiVSbO6", "space_group": "C2/c", "property": "orbital make-up of the electronic states", "method": {"name": "r²SCAN+U (U = 1 eV on V), with Löwdin's projections of the states", "program": "our DFT code", "known_error": "In our tests on eleven compounds of Cr to Ni, VASP's U, which acts on other orbitals than our DFT code's, gave the d states 1 to 9 points more of the valence edge, in one made the lowest empty state another band's, and moved the d states' centre up by up to 0.4 eV and the anion's p down by up to 0.6 in the five where those were compared, while another choice of orbitals often changes a share by 10 to 60% of itself."}, "notes": ["Our DFT code projects the states on free atoms' orbitals, made orthogonal by Löwdin's method, and our own script averages over energy, so counts and shares are approximate.", "A shell's centre is the mean energy of the middle 80% of its filled states, over all its element's atoms, and its marks are the means around their 10% and 90% points. Its count includes its share of the bonds, so a formally empty shell has one too.", "What a shell has below the lowest energy that is counted, as in the 2s bands of N, O and F, is left out, so its count can be short.", "Energies are from the valence-band top, and states are counted down to −12 eV, or −17 for Bi 6s and Sb 5s. A shell may have gaps between its marks, so its centre is a mean and needn't be a level. Weight in a distant band can pull a mark far out, and the centre too.", "The U lowers the filled states of the shell that it acts on and raises the empty ones, so these figures depend on its size.", "The shares of the highest filled and the lowest empty state are means over any states that are degenerate with them. Those within 0.3 eV can differ, since a flatter band nearby can outweigh that state.", "The rest of the states lies in shells that aren't named, such as most elements' outer s, or in no orbital, as between the atoms. Most metals' empty p shells aren't projected on, so their neighbours' counts and shares take in part of that weight.", "These states are calculated without spin–orbit coupling, which would split Bi 6p and Sb 5p.", "The remaining notes are on the crystal's structure and ground state.", "r²SCAN+U can choose the wrong magnetic order, or give one to a crystal that really has none.", "A U can give moments to a compound with one d electron that really has none, as it does the metal SrVO₃, and VO₂, whose ions really pair.", "With a U, an order of the d orbitals can distort a crystal far more than it really does."], "caution": "The crystal's structure or ground state is in some doubt; see the notes after the results.", "values": {"filled_shells": {"Bi 6s": {"electrons_per_atom": 1.8, "centre_eV": -9.22, "lower_mark_eV": -11.0, "upper_mark_eV": -1.7}, "Bi 6p": {"electrons_per_atom": 1.2, "centre_eV": -5.11, "lower_mark_eV": -6.9, "upper_mark_eV": -3.1}, "V 3d": {"electrons_per_atom": 2.9, "centre_eV": -3.68, "lower_mark_eV": -6.4, "upper_mark_eV": -0.5}, "Sb 5s": {"electrons_per_atom": 0.7, "centre_eV": -9.02, "lower_mark_eV": -10.2, "upper_mark_eV": -6.5}, "Sb 5p": {"electrons_per_atom": 1.0, "centre_eV": -5.99, "lower_mark_eV": -6.7, "upper_mark_eV": -3.8}, "O 2p": {"electrons_per_atom": 5.0, "centre_eV": -3.92, "lower_mark_eV": -6.8, "upper_mark_eV": -2.0}}, "shares_within_0.3_eV_of_the_valence_band_top_percent": {"V 3d": 58, "O 2p": 36, "Bi 6s": 2, "Bi 6p": 1, "Sb 5s": 1, "the rest": 2}, "shares_within_0.3_eV_of_the_conduction_band_bottom_percent": {"V 3d": 76, "O 2p": 16, "Bi 6p": 4, "Sb 5s": 2, "Sb 5p": 1, "the rest": 2}, "shares_of_the_highest_filled_state_percent": {"V 3d": 55, "O 2p": 39, "Bi 6s": 3, "the rest": 2}, "shares_of_the_lowest_empty_state_percent": {"V 3d": 77, "O 2p": 13, "Bi 6p": 8, "Sb 5s": 1, "the rest": 2}, "other_spins_edge_below_the_valence_band_top_eV": 0.75, "other_spins_edge_above_the_conduction_band_bottom_eV": 0.62, "top_and_bottom_have_opposite_spins": false}, "structure": {"cell": {"a": 5.138, "b": 9.124, "c": 9.908, "beta": 91}, "sites": [["Bi", "4a", 0, 0, 0], ["V", "4e", 0, 0.3384, 0.25], ["Sb", "4e", 0, 0.664, 0.25], ["O", "8f", 0.1268, 0.496, 0.1409], ["O", "8f", 0.1817, 0.1845, 0.1403], ["O", "8f", 0.1931, 0.1852, 0.6437]], "relaxed_in": "r²SCAN+U (U = 1 eV on V)", "starting_structure": "a calculated one from the Alexandria database"}, "ground_state": {"method": "r²SCAN+U", "program": "our DFT code", "energy_above_hull_meV_per_atom": 49, "magnetic_order": "ferromagnetic", "kind_of_order_is_decided_in_this_method": false}, "notes_on_the_results": {"notes": ["The remaining notes are on the crystal's structure and ground state.", "The crystal's relaxation began in space group P-31c with 18 atoms in the primitive cell, and didn't keep that symmetry.", "The magnetic order is undecided, since the lowest states are too close to rank with confidence.", "The electrons with a U may settle in several states, and this is the lowest that a search found in this cell."]}, "run_times": {"this_property": ["Our DFT code, r²SCAN+U single point with density of states (36 atoms, 72 k-points, 396-point k-mesh for the density of states, spin-polarised): 17 min on 16 vCPUs (AMD EPYC)."]}}